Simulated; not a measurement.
{"property": "migration barrier, by several methods", "host": "HfO2", "host_structure": "polar orthorhombic", "defect": "interstitial Ag", "charge": 1, "unpaired_electrons": 0, "definition": "The highest point of the lowest path that was found on which the guest can travel without end in at least one direction, counted from the defect's lowest form (a form is a relaxed local minimum), at a fixed charge and spin. As for diffusion in equilibrium, the path needn't pass through that form, though a guest that starts there has to get out of it first. The guest may take a host atom's site while that atom stays beside it (within 3.3 Å for the lowest form, unless the path has a lower one, and about 4.7 Å on the way, or 0.3 Å more in the larger cell). It leaves out the energy to form the defect, and any trapping at others. That path is r²SCAN's, for travel along [0 0 1]. A rough first look in r²SCAN tried the charges +2, +1 and 0. This one was taken as the lowest of those over part of the gap. It needn't be the stable one at a given Fermi level.", "in_every_method": "The structures are r²SCAN's, in fixed supercells on the host's r²SCAN lattice, and the other methods' values are at those. A method shares the doubts of those that it builds on. There is no zero-point, thermal or spin–orbit term, and the two functionals have no added dispersion term. The values are for supercells with no spin polarisation, and a state with opposite moments on two parts of the defect can be lower. A charged cell has a uniform background, and no correction, which would nearly cancel in a barrier.", "check_against_measurements": "The only measured barriers of interstitials in oxides were of H, Li and He in TiO₂, SnO₂ and In₂O₃. The methods agreed far better with each other than with those. The search can miss a lower form or path, which no later method would mend, and a measured barrier can include trapping or be along a harder direction.", "methods": [{"method": "r²SCAN", "program": "dft", "how": "Plane-wave PAW DFT, on the host's r²SCAN lattice, with the supercell fixed and all atoms free. Forms were relaxed from many starts and joined by climbing-image elastic bands, in r²SCAN at 420 eV, in 96 sites with one mean-value k-point. The search then went on from its low forms and hops in 288 sites with the Γ point. In all it took 100 relaxations and 47 bands in r²SCAN. r²SCAN's barrier is from single points on the deciding structures, at 520 eV with one mean-value k-point. Those runs were made earlier, and aren't among the times below.", "known_error": "It missed 5 measured barriers in oxides by 0.42 eV on average (at worst 1.16 too low).", "barrier_eV": 1.23}, {"method": "HSE06", "program": "dft", "how": "r²SCAN's value, plus the change from r²SCAN to HSE06 in self-consistent single points, in 96 sites at 520 eV with one mean-value k-point.", "known_error": "It missed 5 measured barriers in oxides by 0.44 eV on average (at worst 1.17 too low).", "barrier_eV": 1.27}, {"method": "RPA+ on r²SCAN's orbitals", "program": "dft", "how": "r²SCAN's value, plus the change from r²SCAN to exact exchange with random-phase correlation and a local short-range correction, evaluated once on r²SCAN's orbitals. That is for the whole cell of 96 sites at 500 eV, without the cores' correlation, at the one k-point (½, ½, 0).", "known_error": "It missed 5 measured barriers in oxides by 0.47 eV on average (at worst 1.16 too low). Another k-point moved its change by up to 0.24 eV in a test with a small gap, and by 0.03 or less in four others.", "barrier_eV": 1.29, "each_run_with_its_scf": ["53.6 minutes on 60 vCPUs, with 39 GiB", "70.5 minutes on 60 vCPUs, with 39 GiB"]}, {"method": "RPA+ on HSE06's orbitals", "program": "dft", "how": "HSE06's value, plus the change from HSE06 to exact exchange with random-phase correlation and a local short-range correction, evaluated once on HSE06's orbitals. That is for the whole cell of 96 sites at 500 eV, without the cores' correlation, at the one k-point (½, ½, 0).", "known_error": "It missed 5 measured barriers in oxides by 0.47 eV on average (at worst 1.16 too low). Other k-points moved its change by up to 0.05 eV in five hops in Si and Ge.", "barrier_eV": 1.29, "each_run_with_its_scf": ["70.4 minutes on 60 vCPUs, with 61 GiB", "82.5 minutes on 60 vCPUs, with 61 GiB"]}, {"method": "CCSD(T) embedded in RPA+", "program": "dft", "how": "The value in RPA+ on HSE06's orbitals, plus the change when coupled cluster with singles, doubles and perturbative triples replaces it for 66 electrons on and around 1 Ag and 6 O, in the same cell and at the same k-point. It keeps about 8 to 11 virtual natural orbitals for each occupied one, with an MP2 correction for more. The rest of the crystal stays in RPA+.", "known_error": "It missed 5 measured barriers in oxides by 0.46 eV on average (at worst 1.13 too low). A larger region or more virtual orbitals moved it by up to 0.03 eV in five simple closed-shell hops.", "barrier_eV": 1.3, "each_run_with_its_scf_and_rpa": ["174.9 minutes on 60 vCPUs, with 64 GiB", "126.8 minutes on 60 vCPUs, with 64 GiB"]}], "warnings_in_those_runs": {"correlation_precision": "With these settings, the correlated method runs partly below double precision."}, "structures": {"about": "r²SCAN's places in the smaller cell, in Å, of the atoms near the change, at the minimum and then at the saddle, where like atoms are paired by nearness. The saddle needn't lie beside the minimum, so the arrows needn't show a single hop, and an atom's periodic image may be nearer to the guest than the place that is shown. A star marks CCSD(T)'s region.", "unit_cell_ang": [[5.246, 0.0, 0.0], [0.0, 5.03, 0.0], [0.0, 0.0, 5.059]], "supercell_ang": [[10.493, 0.0, 0.0], [5.246, 10.061, 0.0], [5.246, 0.0, 10.118]], "atoms": ["Ag* 0.00 0.00 0.00 → -0.96 -0.06 1.07", "O* -0.20 -1.44 1.66 → -0.01 -1.67 1.76", "O* -1.26 1.58 0.70 → -1.45 1.81 0.52", "O* 1.26 -0.90 -1.41 → 1.07 -0.65 -1.13", "O* -2.90 -0.62 1.37 → -3.01 -0.79 1.32", "O* -1.53 -1.41 -1.10 → -1.54 -1.34 -1.08", "O* -0.84 1.33 -1.76 → -0.87 1.32 -1.76", "Hf 0.74 0.28 2.41 → 1.02 0.26 2.43", "Hf -2.58 0.39 -0.48 → -2.65 0.44 -0.72", "O 1.57 1.74 0.92 → 1.55 1.68 0.90", "O -0.77 1.35 3.32 → -0.67 1.36 3.26", "Hf 0.28 -2.57 -0.53 → 0.28 -2.39 -0.45", "Hf 0.21 2.77 -0.40 → 0.21 2.71 -0.42", "O 2.36 -0.65 1.39 → 2.44 -0.70 1.38", "Hf -2.05 -2.32 2.09 → -2.08 -2.45 2.12", "O 1.79 1.66 -1.68 → 1.77 1.74 -1.69", "Hf 2.91 0.34 -0.44 → 2.83 0.36 -0.45", "Hf 0.61 0.36 -3.04 → 0.58 0.38 -2.96", "O -1.51 -1.35 3.93 → -1.51 -1.36 3.90", "Hf -2.09 2.76 2.12 → -2.07 2.83 2.17"]}, "run_times": ["r²SCAN single point, in the DFT code, 2 runs (97 atoms): 17 to 18 s each on 16 vCPUs (AMD EPYC).", "HSE06 single point, in the DFT code, 2 runs (97 atoms): 85 to 86 s each on 16 vCPUs (AMD EPYC).", "RPA+ single point on r²SCAN's orbitals, in the DFT code, 2 runs (97 atoms): 3,215 to 4,230 s each on 60 vCPUs (Intel Xeon).", "RPA+ single point on HSE06's orbitals, in the DFT code, 2 runs (97 atoms): 4,226 to 4,949 s each on 60 vCPUs (Intel Xeon).", "CCSD(T) within RPA+ single point on HSE06's orbitals, in the DFT code, 2 runs (97 atoms): 7,607 to 10,495 s each on 60 vCPUs (Intel Xeon)."]}